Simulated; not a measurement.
{"material": "amorphous Zr₀.₆Ti₀.₄O₂ on monolayer MoS₂", "family": "amorphous insulators on monolayer channels", "design": {"channel": "MoS2", "host": "Zr", "guest": "Ti", "share": 0.4, "nitrogen": 0}, "what": "one periodic stack of amorphous Zr₀.₆Ti₀.₄O₂ and monolayer MoS₂, with two interfaces", "formula": "Mo12Ti15Zr22H8O78S24", "method": "A stack is periodic, with one perfect trigonal prismatic sheet of 12 formula units between the two faces of a film of the insulator. The film was melted and quenched alone by the learned potential PET-MAD, with every mass set to 25 u, and four hydrogens on each face, which extra anions balance (two H₂O in an oxide). Restraints kept it within 21 Å, the anions apart, and each hydrogen on an anion near its face. That potential, with D3's dispersion, laid the sheet on the film and set the stack's height. Then r²SCAN+rVV10 relaxed its atoms for up to about eight steps at Γ, and r²SCAN at one other k-point lined up the sheet and the film's middle by the potentials at their atoms. The insulator's edges are medians over 6 cells of the glass alone, which PET-MAD quenched and r²SCAN relaxed. They are from PBE0 with 1/ε∞ of exact exchange, in one snapshot of PET-MAD's zero-point and 300 K vibrations. The sheet is cut from the 2H crystal, as r²SCAN+rVV10 relaxes that. Its edges are the free sheet's in HSE06, each moved as spin–orbit coupling moves r²SCAN's. The code is our DFT code, but for the crystal, the spin–orbit shifts and the glass's ε∞, which are VASP's.", "check_against_measurements": {"summary": "This method failed its check, against 20 barriers for holes by photoemission on MoS₂ and WS₂ of one or more layers. A change of insulator was 1.31 eV off (root mean square), where 0.5 was allowed and predicting no change gives 1.28. The values were 1.0 eV off, and the worst, one each of TiO₂ and ZnO, 2.5 eV. Three changes of channel on silica were 0.95 eV off, against 0.57. Six conduction edges by internal photoemission were from 0.4 eV too low to 1.4 eV too high. These figures are from before hydrogen was tethered to the anions in the melt. The channel's gap, which the barrier for electrons subtracts, is unchecked, as are the density, the permittivity and the bonds.", "properties": {}}, "caveats": ["The barriers rest on the dipoles of the film's faces, which the potential and the assumed amount of hydrogen set, and the standard errors leave that out. The potential feels no long-range field, and nothing keeps a film unpolarised. So a stack's barriers are for the film's middle, between faces whose own can differ by 2 eV. An insulator that is grown on a sheet may meet it quite differently, and its screening of the sheet's gap isn't included.", "A stack has a gap if r²SCAN gives it over 0.3 eV at its one k-point. The others are averaged in, and the mean is unsound if they are the majority.", "By our own rule, a cell is partly crystallised if its cations' strongest Bragg peak is over half a perfect crystal's. Glassy ones have 0.15 to 0.4 of it, and some lie between.", "The hybrid's gaps of these glasses can miss those of real films by about 2 eV either way. Silica's is 9.9 eV against a measured 8.9 (Afanas'ev and Stesmans, 2000).", "The quick quench leaves defects in some films, such as molecules of water, or silicon with under four anions."], "against_photoemission": "This very pair wasn't compared. In the check's ZrO₂ on monolayer MoS₂, the barrier for holes is 1.51 eV below one group's measured value. In the check's ZrO₂ on multilayer MoS₂, the barrier for holes is 0.23 eV above one group's measured value. Those two groups' measurements conflict by about 1.7 eV, once the calculated change with thickness is allowed for. This design may miss by another amount.", "this_stack": {"electron_barrier_ev": 0.89, "hole_barrier_ev": 2.009, "r2scan_gap_at_one_k_point_ev": 2.097}, "mean_of_all_stacks": {"electron_barrier_ev": 1.187, "hole_barrier_ev": 1.716, "percent_with_a_gap": 100.0}, "partly_crystallised": false, "strongest_bragg_peak_of_the_cations": 0.469, "closest_pair_across_without_hydrogen": {"atoms": "S–O", "angstrom": 3.02}, "hydrogens_on_no_anion": 0, "oxygens_with_two_or_more_hydrogens": 0, "quench_ps": 13.8, "structure_from_learned_potential": {"lattice_angstrom": [[11.0, 0.0, 0.0], [-5.5, 9.526, 0.0], [0.0, 0.0, 25.669]], "sites_fractional": [["Mo", 0.1716, 0.6622, 0.0512], ["S", 0.8365, 0.3297, 0.9921], ["S", 0.8379, 0.329, 0.1121], ["Mo", 0.3377, 0.9958, 0.0515], ["S", 0.0038, 0.6624, 0.9912], ["S", 0.005, 0.6628, 0.112], ["Mo", 0.1714, 0.1622, 0.0513], ["S", 0.8377, 0.8284, 0.991], ["S", 0.8372, 0.8288, 0.1122], ["Mo", 0.3385, 0.4956, 0.0504], ["S", 0.0047, 0.1619, 0.991], ["S", 0.0047, 0.1625, 0.112], ["Mo", 0.5048, 0.8293, 0.0512], ["S", 0.1708, 0.4954, 0.9903], ["S", 0.173, 0.4954, 0.1109], ["Mo", 0.5043, 0.3287, 0.0513], ["S", 0.1708, 0.9953, 0.9911], ["S", 0.1712, 0.9963, 0.112], ["Mo", 0.6708, 0.6621, 0.0514], ["S", 0.3378, 0.3281, 0.9905], ["S", 0.3379, 0.3298, 0.1116], ["Mo", 0.8373, 0.9951, 0.0515], ["S", 0.5054, 0.6633, 0.9904], ["S", 0.5038, 0.6624, 0.1115], ["Mo", 0.6702, 0.1617, 0.0518], ["S", 0.3383, 0.8298, 0.9907], ["S", 0.3383, 0.8292, 0.1119], ["Mo", 0.837, 0.496, 0.0519], ["S", 0.5044, 0.1621, 0.991], ["S", 0.504, 0.1626, 0.1122], ["Mo", 0.0042, 0.829, 0.0517], ["S", 0.671, 0.4958, 0.991], ["S", 0.67, 0.4956, 0.112], ["Mo", 0.0046, 0.3289, 0.0513], ["S", 0.6714, 0.9962, 0.9908], ["S", 0.6707, 0.9952, 0.1121], ["O", 0.1091, 0.544, 0.2198], ["Ti", 0.4504, 0.0309, 0.7365], ["Zr", 0.2321, 0.3996, 0.7689], ["O", 0.6718, 0.0388, 0.5986], ["O", 0.8356, 0.7581, 0.4009], ["O", 0.4487, 0.5423, 0.6078], ["O", 0.9388, 0.7545, 0.7335], ["O", 0.373, 0.3438, 0.7406], ["O", 0.5407, 0.9603, 0.2765], ["O", 0.5511, 0.3053, 0.5231], ["O", 0.0827, 0.6879, 0.4408], ["Ti", 0.5097, 0.4284, 0.5646], ["O", 0.9546, 0.6666, 0.6347], ["Zr", 0.1663, 0.5152, 0.2875], ["O", 0.3004, 0.5113, 0.6955], ["O", 0.774, 0.0793, 0.7917], ["O", 0.4547, 0.144, 0.6798], ["Ti", 0.7055, 0.0195, 0.3097], ["Zr", 0.021, 0.2068, 0.6245], ["O", 0.6986, 0.5533, 0.5714], ["O", 0.7318, 0.4087, 0.3742], ["O", 0.6121, 0.8215, 0.8551], ["O", 0.3496, 0.9721, 0.4299], ["Ti", 0.7259, 0.6775, 0.7349], ["O", 0.1902, 0.6677, 0.5822], ["Zr", 0.7063, 0.5564, 0.4061], ["O", 0.1307, 0.6296, 0.6896], ["O", 0.7942, 0.7996, 0.67], ["Zr", 0.0765, 0.7108, 0.5155], ["O", 0.7053, 0.828, 0.5845], ["O", 0.0839, 0.309, 0.3026], ["O", 0.5745, 0.7572, 0.7241], ["O", 0.4371, 0.8227, 0.6521], ["O", 0.675, 0.5427, 0.7842], ["O", 0.4484, 0.7788, 0.55], ["O", 0.4851, 0.1611, 0.7827], ["O", 0.3838, 0.4411, 0.5177], ["O", 0.1341, 0.42, 0.596], ["O", 0.7265, 0.3176, 0.6002], ["Ti", 0.224, 0.043, 0.4022], ["O", 0.9591, 0.1866, 0.5484], ["Zr", 0.0413, 0.0497, 0.5184], ["O", 0.2683, 0.8675, 0.7314], ["O", 0.9889, 0.3364, 0.4103], ["Zr", 0.0146, 0.5113, 0.6264], ["O", 0.7906, 0.2112, 0.3158], ["O", 0.6357, 0.0631, 0.3902], ["O", 0.5982, 0.5703, 0.3339], ["O", 0.1918, 0.3072, 0.8449], ["Ti", 0.399, 0.4292, 0.6689], ["O", 0.1005, 0.9804, 0.453], ["O", 0.1707, 0.8978, 0.3556], ["O", 0.3788, 0.2081, 0.4428], ["Ti", 0.1882, 0.7539, 0.3825], ["Ti", 0.0926, 0.7891, 0.6923], ["O", 0.2679, 0.8774, 0.525], ["O", 0.911, 0.0785, 0.3726], ["O", 0.6413, 0.8404, 0.3513], ["Ti", 0.9605, 0.9602, 0.7262], ["O", 0.372, 0.6168, 0.2933], ["O", 0.4843, 0.8937, 0.771], ["Zr", 0.3398, 0.7119, 0.7249], ["O", 0.0471, 0.0842, 0.7747], ["Zr", 0.8372, 0.7429, 0.5977], ["Ti", 0.0772, 0.2531, 0.3676], ["O", 0.589, 0.8326, 0.4533], ["Zr", 0.3264, 0.3599, 0.442], ["O", 0.2054, 0.1911, 0.3751], ["Zr", 0.7867, 0.9021, 0.411], ["O", 0.4455, 0.0635, 0.5853], ["Zr", 0.0111, 0.3447, 0.4925], ["O", 0.7796, 0.5325, 0.4764], ["O", 0.2173, 0.8873, 0.6301], ["O", 0.8364, 0.9643, 0.4886], ["O", 0.9137, 0.9845, 0.8762], ["O", 0.0289, 0.0268, 0.5995], ["O", 0.2513, 0.1177, 0.5453], ["O", 0.1214, 0.2407, 0.4712], ["O", 0.1151, 0.9797, 0.6897], ["Ti", 0.3433, 0.8537, 0.5933], ["O", 0.9238, 0.265, 0.884], ["Zr", 0.8315, 0.2275, 0.7295], ["O", 0.9353, 0.3178, 0.6617], ["Zr", 0.6525, 0.9277, 0.528], ["Zr", 0.3996, 0.0897, 0.5031], ["O", 0.3674, 0.7636, 0.389], ["O", 0.1072, 0.6126, 0.3363], ["O", 0.2092, 0.2521, 0.6538], ["Ti", 0.4974, 0.9299, 0.4278], ["O", 0.5181, 0.5365, 0.4247], ["Zr", 0.7871, 0.2716, 0.3877], ["O", 0.0207, 0.3118, 0.7674], ["Zr", 0.2591, 0.0972, 0.6261], ["Ti", 0.6053, 0.156, 0.6283], ["O", 0.2674, 0.4494, 0.3842], ["Zr", 0.5731, 0.3586, 0.7474], ["Zr", 0.458, 0.6375, 0.3625], ["O", 0.4376, 0.3081, 0.6183], ["O", 0.8774, 0.0609, 0.6856], ["O", 0.7968, 0.2922, 0.4788], ["O", 0.5953, 0.5117, 0.6902], ["Zr", 0.9667, 0.1585, 0.8352], ["Zr", 0.6647, 0.8938, 0.6565], ["O", 0.5539, 0.0296, 0.4935], ["O", 0.638, 0.072, 0.6948], ["O", 0.1914, 0.5225, 0.4925], ["Ti", 0.6444, 0.8864, 0.7898], ["O", 0.7935, 0.8471, 0.7732], ["O", 0.2982, 0.5921, 0.789], ["O", 0.9714, 0.8118, 0.5361], ["O", 0.7452, 0.3461, 0.7297], ["O", 0.9523, 0.4979, 0.5444], ["O", 0.8156, 0.0011, 0.2615], ["Ti", 0.7525, 0.399, 0.5224], ["Zr", 0.3116, 0.5669, 0.5565], ["H", 0.0641, 0.5789, 0.1973], ["H", 0.6419, 0.6051, 0.3007], ["H", 0.4808, 0.8614, 0.2696], ["H", 0.913, 0.0733, 0.2606], ["H", 0.6984, 0.8471, 0.874], ["H", 0.8977, 0.3153, 0.9077], ["H", 0.933, 0.9165, 0.8605], ["H", 0.2129, 0.3678, 0.8747]]}, "structure_after_r2scan": {"lattice_angstrom": [[11.0, 0.0, 0.0], [-5.5, 9.526, 0.0], [0.0, 0.0, 25.669]], "sites_fractional": [["Mo", 0.1796, 0.6563, 0.0484], ["S", 0.8449, 0.3244, 0.9891], ["S", 0.8459, 0.3228, 0.11], ["Mo", 0.3456, 0.9897, 0.0485], ["S", 0.0117, 0.6561, 0.9882], ["S", 0.0136, 0.6571, 0.1096], ["Mo", 0.179, 0.1565, 0.0485], ["S", 0.8456, 0.8227, 0.988], ["S", 0.8456, 0.8236, 0.1096], ["Mo", 0.3462, 0.4899, 0.048], ["S", 0.0126, 0.1569, 0.9879], ["S", 0.0125, 0.1566, 0.1095], ["Mo", 0.5127, 0.8234, 0.0484], ["S", 0.1787, 0.4893, 0.9872], ["S", 0.1805, 0.4895, 0.1087], ["Mo", 0.5125, 0.3229, 0.0486], ["S", 0.1786, 0.9895, 0.9877], ["S", 0.1794, 0.9904, 0.1094], ["Mo", 0.679, 0.6565, 0.0488], ["S", 0.346, 0.3226, 0.9875], ["S", 0.3457, 0.3235, 0.1091], ["Mo", 0.8458, 0.99, 0.0485], ["S", 0.5134, 0.657, 0.9875], ["S", 0.5118, 0.6564, 0.1093], ["Mo", 0.6787, 0.1562, 0.0489], ["S", 0.3459, 0.8232, 0.9875], ["S", 0.346, 0.8229, 0.1093], ["Mo", 0.8454, 0.4902, 0.0495], ["S", 0.5126, 0.1563, 0.9878], ["S", 0.5119, 0.156, 0.1096], ["Mo", 0.0125, 0.8236, 0.0489], ["S", 0.6796, 0.49, 0.9881], ["S", 0.678, 0.4897, 0.1099], ["Mo", 0.0126, 0.3233, 0.0486], ["S", 0.6795, 0.9905, 0.9876], ["S", 0.6789, 0.9894, 0.1095], ["O", 0.1081, 0.5481, 0.2194], ["Ti", 0.4478, 0.0319, 0.7378], ["Zr", 0.2292, 0.4018, 0.7697], ["O", 0.6698, 0.0415, 0.5994], ["O", 0.8326, 0.7626, 0.4024], ["O", 0.4479, 0.5434, 0.6094], ["O", 0.9337, 0.7509, 0.7339], ["O", 0.3732, 0.3474, 0.7422], ["O", 0.5258, 0.9574, 0.2819], ["O", 0.5498, 0.3072, 0.5241], ["O", 0.0835, 0.6904, 0.4419], ["Ti", 0.5094, 0.4308, 0.5659], ["O", 0.9539, 0.6705, 0.635], ["Zr", 0.1636, 0.518, 0.2869], ["O", 0.2998, 0.5129, 0.6969], ["O", 0.7711, 0.0779, 0.7923], ["O", 0.4517, 0.145, 0.6816], ["Ti", 0.6965, 0.0195, 0.3114], ["Zr", 0.0205, 0.2102, 0.626], ["O", 0.6979, 0.557, 0.5722], ["O", 0.7323, 0.4122, 0.3747], ["O", 0.6033, 0.8135, 0.8552], ["O", 0.3498, 0.9751, 0.4309], ["Ti", 0.7268, 0.6773, 0.7358], ["O", 0.1879, 0.6698, 0.5824], ["Zr", 0.7052, 0.5602, 0.4061], ["O", 0.1297, 0.6319, 0.6894], ["O", 0.7919, 0.8029, 0.6711], ["Zr", 0.0725, 0.7129, 0.5164], ["O", 0.7018, 0.8295, 0.5858], ["O", 0.0805, 0.3129, 0.3031], ["O", 0.5726, 0.7584, 0.7252], ["O", 0.4354, 0.8247, 0.6527], ["O", 0.6734, 0.5434, 0.7859], ["O", 0.4451, 0.7799, 0.551], ["O", 0.4837, 0.1626, 0.7842], ["O", 0.3849, 0.4445, 0.5188], ["O", 0.1345, 0.4238, 0.599], ["O", 0.7232, 0.3192, 0.6009], ["Ti", 0.224, 0.046, 0.4025], ["O", 0.9615, 0.1919, 0.5496], ["Zr", 0.04, 0.0514, 0.5195], ["O", 0.2655, 0.8679, 0.7326], ["O", 0.989, 0.3408, 0.4106], ["Zr", 0.0124, 0.5129, 0.6272], ["O", 0.7839, 0.211, 0.3159], ["O", 0.6381, 0.065, 0.3923], ["O", 0.5984, 0.574, 0.3338], ["O", 0.1891, 0.3066, 0.8451], ["Ti", 0.3983, 0.4288, 0.6705], ["O", 0.1033, 0.984, 0.4544], ["O", 0.1724, 0.8996, 0.3566], ["O", 0.3777, 0.2107, 0.4434], ["Ti", 0.1887, 0.7553, 0.3834], ["Ti", 0.0915, 0.7909, 0.6927], ["O", 0.265, 0.8796, 0.526], ["O", 0.9077, 0.0838, 0.3735], ["O", 0.6368, 0.8419, 0.3532], ["Ti", 0.9562, 0.961, 0.7272], ["O", 0.3692, 0.6186, 0.2937], ["O", 0.4828, 0.8948, 0.771], ["Zr", 0.3377, 0.7129, 0.7256], ["O", 0.0443, 0.0861, 0.7754], ["Zr", 0.8359, 0.7476, 0.599], ["Ti", 0.0771, 0.2566, 0.3679], ["O", 0.5876, 0.8348, 0.4552], ["Zr", 0.3244, 0.3623, 0.4431], ["O", 0.2044, 0.1929, 0.3753], ["Zr", 0.7844, 0.9076, 0.4119], ["O", 0.4416, 0.0655, 0.5866], ["Zr", 0.0092, 0.3457, 0.4927], ["O", 0.7789, 0.5356, 0.4766], ["O", 0.2154, 0.8893, 0.6311], ["O", 0.8359, 0.9701, 0.4895], ["O", 0.9034, 0.9841, 0.8775], ["O", 0.0261, 0.0285, 0.6009], ["O", 0.2495, 0.1208, 0.5469], ["O", 0.1186, 0.2411, 0.4709], ["O", 0.1109, 0.9781, 0.691], ["Ti", 0.3409, 0.8548, 0.5933], ["O", 0.9161, 0.2691, 0.8812], ["Zr", 0.8291, 0.2278, 0.7305], ["O", 0.9306, 0.3188, 0.6623], ["Zr", 0.6509, 0.9294, 0.5292], ["Zr", 0.3966, 0.0917, 0.5039], ["O", 0.3662, 0.7638, 0.3909], ["O", 0.1057, 0.6138, 0.3371], ["O", 0.2068, 0.2526, 0.6566], ["Ti", 0.4959, 0.9314, 0.429], ["O", 0.5166, 0.5382, 0.425], ["Zr", 0.7875, 0.275, 0.3878], ["O", 0.0176, 0.3119, 0.7686], ["Zr", 0.257, 0.0982, 0.6274], ["Ti", 0.6026, 0.1578, 0.6291], ["O", 0.2659, 0.4506, 0.3851], ["Zr", 0.5719, 0.3595, 0.7494], ["Zr", 0.456, 0.6381, 0.3622], ["O", 0.4358, 0.3096, 0.62], ["O", 0.8754, 0.0633, 0.6868], ["O", 0.7953, 0.294, 0.4791], ["O", 0.5964, 0.5127, 0.6914], ["Zr", 0.9641, 0.1589, 0.8363], ["Zr", 0.6619, 0.896, 0.6579], ["O", 0.5502, 0.0301, 0.4951], ["O", 0.6354, 0.0734, 0.6955], ["O", 0.1913, 0.5207, 0.4939], ["Ti", 0.6416, 0.8853, 0.7907], ["O", 0.7923, 0.848, 0.7737], ["O", 0.2918, 0.5934, 0.7896], ["O", 0.9702, 0.8165, 0.5372], ["O", 0.7439, 0.3471, 0.7322], ["O", 0.9502, 0.4994, 0.5449], ["O", 0.8006, 0.9941, 0.2624], ["Ti", 0.7511, 0.4016, 0.5225], ["Zr", 0.3106, 0.5678, 0.5582], ["H", 0.0685, 0.5872, 0.1961], ["H", 0.6431, 0.6071, 0.3005], ["H", 0.4765, 0.8624, 0.2685], ["H", 0.8944, 0.0709, 0.2561], ["H", 0.6875, 0.8487, 0.8767], ["H", 0.8978, 0.3388, 0.8955], ["H", 0.9167, 0.9083, 0.8654], ["H", 0.2189, 0.3614, 0.8767]]}, "definitions": "The barrier for holes is the channel's valence edge less the insulator's, and that for electrons is the insulator's conduction edge less the channel's. By our own rule, the glass's valence edge passes over one filled level for every 20 anions, which in oxides usually puts it 0.2 to 0.7 eV under the highest, and with nitrogen can put it further. Its conduction edge passes over up to as many empty levels that are spread over fewer than ten atoms.", "run_times": ["r²SCAN and HSE06 on the channel in our DFT code, 2 runs (3 to 12 atoms): 8 to 30 s each on 16 vCPUs (AMD EPYC, Intel Xeon).", "melt, quench and vibrations of the glass with PET-MAD, 6 runs (105 atoms): 2,204 to 2,506 s each on 4 vCPUs (AMD EPYC).", "r²SCAN relaxation of the glass in our DFT code, 6 runs (105 atoms): 229 to 558 s each on 16 vCPUs (AMD EPYC).", "levels of the glass in our DFT code, once with HSE06 and twice with dielectric-dependent PBE0, 6 runs (105 atoms): 241 to 384 s each on 16 vCPUs (AMD EPYC).", "melt and quench of the film with PET-MAD, 16 runs (123 atoms): 2,010 to 2,421 s each on 4 vCPUs (AMD EPYC).", "relaxation of the sheet on the film with PET-MAD and D3, 16 runs (159 atoms): 351 to 677 s each on 4 vCPUs (AMD EPYC, Intel Xeon).", "r²SCAN+rVV10 relaxation of the stack in our DFT code, 16 runs (159 atoms): 66 to 162 s each on 16 vCPUs (AMD EPYC, Intel Xeon)."]}